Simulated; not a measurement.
{"formula": "CaMoF5", "space_group": "C2/c", "property": "band gap", "method": {"name": "HSE06, without phonons or spin–orbit coupling", "program": "dft", "known_error": "In our one test on a magnet of a 4d or 5d metal HSE06's gap was about 2 eV wider than the measured one, and in 44 magnetic insulators of 3d metals it missed by 0.7 eV on average."}, "notes": ["The least direct gap is taken within one spin.", "Excitations within a partly filled d shell can absorb light far below this gap.", "An atomic sphere holds only a third to three quarters of a 4d or 5d ion's spin.", "Coordinates of k are in the reciprocal axes of the conventional cell.", "The remaining notes are on the crystal's structure and ground state.", "The gap in r²SCAN+U may be too narrow, but a U on Mo or W can also open a gap in a crystal that is really a metal.", "r²SCAN+U can choose the wrong magnetic order, or give one to a crystal that really has none."], "caution": "The crystal's structure or ground state is in some doubt; see the notes after the results.", "structure": {"cell": {"a": 9.272, "b": 6.746, "c": 7.821, "beta": 114.61}, "sites": [["Ca", "4e", 0, 0.4625, 0.25], ["Mo", "4a", 0, 0, 0], ["F", "4e", 0, 0.1056, 0.25], ["F", "8f", 0.0108, 0.3035, 0.9684], ["F", "8f", 0.2399, 0.0263, 0.6253]], "relaxed_in": "r²SCAN+U (U = 2.7 eV on Mo)", "starting_structure": "a calculated one from the Alexandria database"}, "values": {"band_gap_eV": 3.72, "gap_type": "between opposite spins", "valence_top_at": "zone-boundary point k = (1, 0, 0)", "conduction_bottom_at": "Γ", "least_direct_gap_eV": 3.8, "least_direct_gap_at": "zone-boundary point k = (1, 0, 0)", "sizes_of_the_largest_moments_within_atomic_spheres_μB": {"Mo": 1.71}}, "ground_state": {"method": "r²SCAN+U", "program": "dft", "energy_above_hull_meV_per_atom": 32, "band_gap_eV": 3.75, "magnetic_order": "ferromagnetic", "kind_of_order_is_decided_in_this_method": false}, "notes_on_the_results": {"notes": ["The valence top is in the majority spin, and the conduction bottom in the other.", "The remaining notes are on the crystal's structure and ground state.", "The magnetic order is undecided, since the lowest states are too close to rank with confidence.", "The gap depends on the order: in r²SCAN+U and on the same k-points, another state, with opposed spins and no net moment, has a gap that is 0.44 eV wider."]}, "run_times": {"this_property": ["HSE06 single point with band energies (14 atoms, 30 k-points, bands at 5 k-points, spin-polarised): 40 s on 16 vCPUs (AMD EPYC).", "PBEsol+U single point (14 atoms, 15 k-points, spin-polarised): 11 s on 4 vCPUs (AMD EPYC).", "HSE06 single point (14 atoms, 30 k-points, spin-polarised): 85 s on 16 vCPUs (AMD EPYC).", "Together these used 34 vCPU-minutes."]}}